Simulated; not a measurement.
{"capacitor": "A film of polar (Pca2₁) Hf₀.₅Zr₀.₅O₂ (001), 8 cation planes thick, at the polar bulk's lattice, between Ti-ended TiN(111) electrodes, with Sc in place of all the outermost cations and 1/2 O removed for each outermost cation at the top face", "model": "It's a periodic stack at 0 K, which starts as one domain with abrupt, coherent interfaces, though the search may move their outermost anions. One slab of the electrode joins the film's top to the next image's bottom, which shorts the capacitor. The cell's area is 79.2 Å², each plane has 6 of the film's cations, and the electrodes are strained onto it. The alloy is one ordered arrangement, with the same composition in every layer, so its gap can differ from a random alloy's. Unless a change is named, the film starts stoichiometric, with each face ending in half of a plane of O, one for each outermost cation. Polarisation is counted from the cubic fluorite's, with every O kept between its two planes of cations.", "method": "Plane-wave PAW DFT in VASP 6.6.1 at 520 eV, with 2 irreducible k-points, Gaussian smearing of 0.15 eV and no spin. For each face the learned potential PET-MAD proposed structures, from a basin-hopping search of the registry and the outermost atoms' places, at one orientation of the electrode. Where it found several low ones, they were ranked by three DFT steps each, in a film of 6 cation planes whose middle was held as in the bulk. The whole stack's atoms and its third cell vector were then relaxed in r²SCAN+rVV10, with PET-MAD proposing the steps. Every other method is a single point on that structure. A barrier is the distance from the Fermi level to the film's band edge, extrapolated to its outermost cations along the straight line of the electrostatic potential at its middle's atoms, whose slope is the field. In a polar (001) fluorite that line is fitted with a tail from each face, which falls to 31% a plane, so its field is the one that the middle would have without the faces' distortions. r²SCAN+rVV10's edges are those of a crystal that repeats the film's middle, on a Γ-centred mesh and without spin–orbit coupling. Each other method's edges are those, moved by its difference from r²SCAN+rVV10 in the bulk. r²SCAN+rVV10, PBEsol, LDA and RPBE, whose gaps are too small, are each self-consistent in the whole stack, as is TASK, whose gap is wider. The values with HSE06's edges keep r²SCAN+rVV10's potential and Fermi level in the stack. The polarisation is the Berry phase of the crystal that repeats the middle, and the displacement field adds the electrons' response to the film's field, by PBEsol's optical permittivity. A layer's offset is null where it lacks a fifth or more of the bulk's anions. A contact is a pair within 1.2 times the sum of its covalent radii, and isn't a bond where anions lie between two metals.", "known_errors": "These ideal interfaces miss our marks against measured ones, which are rough, oxidised and full of defects. Our 52 barriers with HSE06's edges are a mean of 0.6 eV (28%) off, counting three that we couldn't calculate as wholly wrong, and their changes between electrodes 0.47 eV (94%), with 71% of signs right. In GaN the Fermi level always came out too near the valence band, by up to 1.2 eV. In our own tests, HSE06 in the whole stack differed from its edges alone by a mean of 0.15 eV, and by up to 0.7 (25%). An electrode twice as thick moved two stacks' barriers by up to 0.07 eV (3%), and Quantum ESPRESSO matched VASP's PBEsol barriers to a mean of 0.01 eV (under 1%). The barriers' changes on switching also miss our mark. Eight are a mean of 0.7 eV (130%) from measured ones, which is worse than guessing no change. SrRuO₃'s screening length on BaTiO₃ is 2.1 and 3.4 times two measured ones. An electrode twice as thick moved two stacks' changes by 0.05 eV (14 and 10%). The four built-in voltages that we checked against measurements were a mean of 1.3 V (about 190%) off, and two had the wrong sign. These energies have no measured values to be checked against. Faces of nearly the same energy can have very different barriers, and the search can miss a lower one. Between HfO₂, Hf₀.₅Zr₀.₅O₂ and ZrO₂ on one electrode, beyond the usual shift between those films, 30% of the barriers differed by over 0.25 eV (14% of their mean), and the worst by 2.5 eV, which can reverse the change on switching. So such a difference may come from the face that was found, and not from the film or electrode.", "numerical_checks": {"polarised_upwards": "The relaxation took 8 DFT points, and left a largest force of 0.019 eV/Å. With the faces' tails fitted, r²SCAN+rVV10's voltage across the film, as the top's barrier less the bottom's, is -0.48 V, where a plain line gives -0.52. A single point with spin ended with moments of up to 0.30 µB, on Ti, and an energy 0.073 eV a cell lower. A finer k-mesh moves PBEsol's barriers by up to 0.003 eV (0.1% of its gap), and the voltage across the film from -0.370 to -0.370 V (by 0%). Spin moves r²SCAN+rVV10's barriers by up to 0.052 eV (1.1% of its gap), and the voltage across the film from -0.484 to -0.402 V (by 17%).", "polarised_downwards": "The relaxation took 10 DFT points, and left a largest force of 0.018 eV/Å. With the faces' tails fitted, r²SCAN+rVV10's voltage across the film, as the top's barrier less the bottom's, is 1.58 V, where a plain line gives 1.26. A single point with spin ended with moments of up to 0.28 µB, on Ti, and an energy 0.061 eV a cell lower. A finer k-mesh moves PBEsol's barriers by up to 0.006 eV (0.1% of its gap), and the voltage across the film from 1.470 to 1.477 V (by 0%). Spin moves r²SCAN+rVV10's barriers by up to 0.017 eV (0.4% of its gap), and the voltage across the film from 1.580 to 1.575 V (by 0%)."}, "doubts": ["Some of these results are doubtful; see the notes after them."], "the_film's_bulk": {"lattice": "stress-free", "atoms_in_its_cell": 12, "that_cell's_r²SCAN+rVV10_edges_A": [5.245, 5.035, 5.057], "angles_deg": [90.0, 90.0, 90.0], "gaps_eV": {"r²SCAN+rVV10": 4.59, "PBEsol": 4.03, "LDA": 3.97, "RPBE": 4.14, "TASK": 5.33, "HSE06": 5.75}, "the_polar_phase's_r²SCAN+rVV10_polarisation_across_the_film_uC_per_cm2": 54.7, "its_PBEsol_optical_permittivity": 5.22}, "the_electrodes": {"crystal": "rock-salt TiN", "face": "Ti-ended TiN(111)", "r²SCAN+rVV10_bulk_a_b_c_A": [4.222, 4.222, 4.222], "principal_strains_to_fit_the_film_percent": [1.4, 1.2], "atomic_planes": 7, "atoms_in_its_first_plane": {"Ti": 10}}, "on_switching": {"about": "Each polarity has its own lowest interfaces, so these include any change in their bonding or registry, which a real electrode may not follow. The effective screening length is ε₀ times the barrier's change over the displacement field's, and is negative where that bonding outweighs the imperfect screening.", "the_bottom_electrode": {"electron_barrier_with_the_polarisation_pointing_away_less_towards_it_eV": {"r²SCAN+rVV10": 0.45, "PBEsol": 0.39, "LDA": 0.4, "RPBE": 0.41, "TASK": 0.5, "the_methods_agree_in_sign": "yes", "PBEsol_on_a_finer_k-mesh": 0.4, "r²SCAN+rVV10_with_spin": 0.41}, "r²SCAN+rVV10_effective_screening_length_A": 0.049}, "the_top_electrode": {"electron_barrier_with_the_polarisation_pointing_away_less_towards_it_eV": {"r²SCAN+rVV10": 1.62, "PBEsol": 1.45, "LDA": 1.42, "RPBE": 1.49, "TASK": 1.76, "the_methods_agree_in_sign": "yes", "PBEsol_on_a_finer_k-mesh": 1.45, "r²SCAN+rVV10_with_spin": 1.57}, "r²SCAN+rVV10_effective_screening_length_A": 0.176}, "built-in_voltage_as_the_top's_electron_barrier_less_the_bottom's_interpolated_to_no_displacement_field_V": {"r²SCAN+rVV10": 0.72, "PBEsol": 0.7, "LDA": 0.69, "RPBE": 0.72, "TASK": 0.71, "the_methods_agree_in_sign": "yes"}, "mean_of_the_two_electron_barriers_upwards_less_downwards_eV": {"r²SCAN+rVV10": -0.58, "PBEsol": -0.53, "LDA": -0.51, "RPBE": -0.54, "TASK": -0.63, "the_methods_agree_in_sign": "yes"}, "energy_polarised_upwards_less_downwards_J_per_m2": {"r²SCAN+rVV10": -0.57, "PBEsol": -0.5, "LDA": -0.49, "RPBE": -0.5, "the_methods_agree_in_sign": "yes", "PBEsol_on_a_finer_k-mesh": -0.49, "r²SCAN+rVV10_with_spin": -0.57}, "r²SCAN+rVV10_voltage_on_the_top_electrode_that_would_make_both_equally_stable_to_first_order_V": 0.69}, "what_the_change_does": {"about": "These are against the same capacitor with no change. The changed face was searched afresh, so they include any change in its reconstruction or registry, which can outweigh a small change's own effect.", "without_the_change": "It stays polar, with 90% of the bulk's polarisation across its middle, though at a face it became distorted.", "polarised_upwards": {"outcome": "It stays polar, with 89% of the bulk's polarisation across its middle, though at a face it became distorted.", "shift_of_the_top's_electron_barrier_eV": {"PBEsol": 0.0, "the_methods_agree_in_sign": "too close to tell"}}, "polarised_downwards": {"outcome": "It stays polar, with 70% of the bulk's polarisation across its middle, though at a face it became distorted.", "shift_of_the_top's_electron_barrier_eV": {"r²SCAN+rVV10": 1.04, "PBEsol": 0.98, "LDA": 0.96, "RPBE": 1.0, "TASK": 1.07, "the_methods_agree_in_sign": "yes"}}}, "polarised_upwards": {"outcome": "It stays polar, with 89% of the bulk's polarisation across its middle, though at a face it became distorted.", "between_the_outermost_cation_planes_A": 17.35, "barriers_at_the_bottom_and_top_eV": {"HSE06's edges on r²SCAN+rVV10's line-up": {"for_electrons": [1.26, 0.78], "for_holes": [4.49, 4.97]}, "r²SCAN+rVV10": {"for_electrons": [0.84, 0.36], "for_holes": [3.75, 4.24]}, "PBEsol": {"for_electrons": [0.68, 0.31], "for_holes": [3.34, 3.71]}, "LDA": {"for_electrons": [0.66, 0.29], "for_holes": [3.31, 3.68]}, "RPBE": {"for_electrons": [0.73, 0.33], "for_holes": [3.41, 3.81]}, "TASK": {"for_electrons": [1.06, 0.45], "for_holes": [4.27, 4.87]}, "PBEsol_on_a_finer_k-mesh": {"for_electrons": [0.69, 0.32], "for_holes": [3.34, 3.71]}, "r²SCAN+rVV10_with_spin": {"for_electrons": [0.79, 0.39], "for_holes": [3.81, 4.21]}}, "upward_field_in_the_film_MV_per_cm": {"r²SCAN+rVV10": -2.8, "PBEsol": -2.1, "LDA": -2.1, "RPBE": -2.3, "TASK": -3.5}, "r²SCAN+rVV10_in_the_middle": {"upward_polarisation_of_its_structure_at_no_field_uC_per_cm2": 48.7, "upward_displacement_field_uC_per_cm2": 47.5, "strain_across_the_film_percent": 0.1}, "r²SCAN+rVV10_cation_planes_from_the_bottom": {"height_A": [0.0, 2.49, 5.03, 7.56, 10.09, 12.63, 15.19, 17.35], "cations'_offset_above_their_layer's_anions_A": [null, 0.25, 0.26, 0.26, 0.26, 0.26, 0.25, null], "that_offset_in_the_bulk_A": [0.29, 0.29, 0.29, 0.29, 0.29, 0.29, 0.29, 0.29], "states_at_the_Fermi_level_per_eV_and_cation": [0.22, 0.013, 0.002, 0.00029, 0.00065, 0.0067, 0.02, 0.15], "nearest_phase_of_each_pair_of_neighbouring_layers": ["polar upwards", "polar upwards", "polar upwards", "polar upwards", "polar upwards", "polar upwards", "distorted"], "cations'_mean_Bader_charge_e": [2.18, 2.67, 2.67, 2.67, 2.67, 2.67, 2.65, 1.76]}, "r²SCAN+rVV10_interfaces": {"bottom": {"outermost_cations_to_the_electrode's_first_plane_A": 2.77, "that_plane's_buckling_A": 0.16, "outermost_non-metals'_heights_beyond_those_cations_A": {"O": [1.38, 1.43, 1.49, 1.49, 1.65, 1.66]}, "contacts_from_the_film_to_the_electrode": [{"pair": "O–Ti", "per_nm2": 22.7, "shortest_and_mean_A": [2.08, 2.16]}, {"pair": "Zr–Ti", "per_nm2": 13.9, "shortest_and_mean_A": [2.9, 3.46]}, {"pair": "Hf–Ti", "per_nm2": 12.6, "shortest_and_mean_A": [2.93, 3.39]}], "Bader_charge_of_the_electrode's_nearer_half_e_per_nm2": 6.09, "outermost_non-metals'_mean_Bader_charges_e": {"O": -1.4}, "search": "PET-MAD relaxed 192 structures, and DFT tried 4. In J/m² over the chosen one they had 0.05, 0.00, 0.08, 0.08 in r²SCAN+rVV10, roughly, and -0.01, 0.00, 0.02, 0.09 on PET-MAD."}, "top": {"outermost_cations_to_the_electrode's_first_plane_A": 2.7, "that_plane's_buckling_A": 0.08, "outermost_non-metals'_heights_beyond_those_cations_A": {"O": [1.35, 1.36, 1.6]}, "contacts_from_the_film_to_the_electrode": [{"pair": "O–Ti", "per_nm2": 11.4, "shortest_and_mean_A": [2.07, 2.14]}, {"pair": "Sc–Ti", "per_nm2": 26.5, "shortest_and_mean_A": [2.95, 3.37]}], "the_film_is_reconstructed_here": "Its atoms under the outermost cations lie up to 0.6 Å from the bulk's sites.", "Bader_charge_of_the_electrode's_nearer_half_e_per_nm2": 1.14, "outermost_non-metals'_mean_Bader_charges_e": {"O": -1.45}, "search": "PET-MAD relaxed 192 structures, and DFT tried 4. In J/m² over the chosen one they had 0.00, 0.04, 0.01, 0.04 in r²SCAN+rVV10, roughly, and 0.00, 0.01, 0.01, 0.01 on PET-MAD."}}, "r²SCAN+rVV10_structure": {"formula": "O93Hf21Zr21Sc6Ti40N30", "cell_A": [[5.245, 0.0, 0.0], [0.005, 15.105, 0.0], [0.737, -3.04, 29.915]], "only_these_atoms_are_printed": "those from 0.7 Å inside the outermost cations' planes to 3.7 Å outside", "atoms_x_y_z_A": "Ti 3.41 12.01 -2.86; Ti 0.80 10.48 -2.83; Ti 0.73 13.53 -2.82; Ti 3.28 15.01 -2.77; Ti 0.78 4.48 -2.77; Ti 3.42 2.89 -2.76; Ti 0.68 1.44 -2.74; Ti 3.38 5.95 -2.72; Ti 3.32 9.00 -2.71; Ti 0.77 7.47 -2.69; O 1.69 12.03 -1.66; O 4.32 10.58 -1.65; O 4.23 1.29 -1.49; O 1.45 14.96 -1.49; O 4.11 13.54 -1.43; O 1.46 9.07 -1.38; Hf 5.09 15.00 -0.06; Zr 2.55 2.43 -0.03; Zr 2.53 7.50 -0.02; Hf 5.17 4.92 0.00; Hf 5.21 9.86 0.04; Zr 2.60 12.53 0.08; Sc 2.32 5.09 17.33; Sc 5.11 12.41 17.34; Sc 2.49 10.02 17.34; Sc 4.93 2.25 17.35; Sc 5.12 7.37 17.38; Sc 2.47 15.08 17.39; O 0.71 5.88 18.70; O 3.30 1.48 18.71; O 3.24 4.41 18.95; Ti 1.49 7.42 20.03; Ti 4.12 15.05 20.03; Ti 4.18 5.90 20.04; Ti 4.09 8.96 20.04; Ti 1.47 13.49 20.05; Ti 1.57 1.41 20.06; Ti 4.07 11.99 20.07; Ti 1.45 10.48 20.07; Ti 4.08 2.90 20.10; Ti 1.49 4.47 20.11"}}, "polarised_downwards": {"outcome": "It stays polar, with 70% of the bulk's polarisation across its middle, though at a face it became distorted.", "between_the_outermost_cation_planes_A": 17.39, "barriers_at_the_bottom_and_top_eV": {"HSE06's edges on r²SCAN+rVV10's line-up": {"for_electrons": [0.81, 2.39], "for_holes": [4.93, 3.35]}, "r²SCAN+rVV10": {"for_electrons": [0.39, 1.97], "for_holes": [4.2, 2.62]}, "PBEsol": {"for_electrons": [0.29, 1.76], "for_holes": [3.73, 2.26]}, "LDA": {"for_electrons": [0.26, 1.72], "for_holes": [3.71, 2.25]}, "RPBE": {"for_electrons": [0.31, 1.83], "for_holes": [3.82, 2.31]}, "TASK": {"for_electrons": [0.56, 2.21], "for_holes": [4.76, 3.11]}, "PBEsol_on_a_finer_k-mesh": {"for_electrons": [0.29, 1.77], "for_holes": [3.73, 2.25]}, "r²SCAN+rVV10_with_spin": {"for_electrons": [0.38, 1.96], "for_holes": [4.21, 2.63]}}, "upward_field_in_the_film_MV_per_cm": {"r²SCAN+rVV10": 9.1, "PBEsol": 8.5, "LDA": 8.4, "RPBE": 8.7, "TASK": 9.5}, "r²SCAN+rVV10_in_the_middle": {"upward_polarisation_of_its_structure_at_no_field_uC_per_cm2": -38.3, "upward_displacement_field_uC_per_cm2": -34.1, "strain_across_the_film_percent": 0.5}, "r²SCAN+rVV10_cation_planes_from_the_bottom": {"height_A": [0.0, 2.31, 4.83, 7.37, 9.91, 12.45, 15.01, 17.39], "cations'_offset_above_their_layer's_anions_A": [null, -0.14, -0.21, -0.21, -0.21, -0.21, -0.27, null], "that_offset_in_the_bulk_A": [-0.29, -0.29, -0.29, -0.29, -0.29, -0.29, -0.29, -0.29], "states_at_the_Fermi_level_per_eV_and_cation": [0.29, 0.037, 0.0064, 0.00035, 5.2e-05, 0.00029, 0.003, 0.061], "nearest_phase_of_each_pair_of_neighbouring_layers": ["distorted", "polar downwards", "polar downwards", "polar downwards", "polar downwards", "polar downwards", "polar downwards, but distorted"], "cations'_mean_Bader_charge_e": [2.0, 2.55, 2.65, 2.67, 2.67, 2.67, 2.66, 1.92]}, "r²SCAN+rVV10_interfaces": {"bottom": {"outermost_cations_to_the_electrode's_first_plane_A": 2.65, "that_plane's_buckling_A": 0.17, "outermost_non-metals'_heights_beyond_those_cations_A": {"O": [1.28, 1.28, 1.3, 1.32, 1.46, 1.56]}, "contacts_from_the_film_to_the_electrode": [{"pair": "O–Ti", "per_nm2": 22.7, "shortest_and_mean_A": [2.08, 2.18]}, {"pair": "Hf–Ti", "per_nm2": 12.6, "shortest_and_mean_A": [2.87, 3.29]}, {"pair": "Zr–Ti", "per_nm2": 13.9, "shortest_and_mean_A": [2.9, 3.39]}], "the_film_is_reconstructed_here": "Its atoms under the outermost cations lie up to 0.9 Å from the bulk's sites.", "Bader_charge_of_the_electrode's_nearer_half_e_per_nm2": 5.91, "outermost_non-metals'_mean_Bader_charges_e": {"O": -1.41}, "search": "PET-MAD relaxed 192 structures, and DFT tried 4. In J/m² over the chosen one they had 0.00, 0.08, 0.08, 0.11 in r²SCAN+rVV10, roughly, and 0.00, 0.01, 0.04, 0.08 on PET-MAD."}, "top": {"outermost_cations_to_the_electrode's_first_plane_A": 2.81, "that_plane's_buckling_A": 0.09, "outermost_non-metals'_heights_beyond_those_cations_A": {"O": [1.52, 1.53, 1.71]}, "contacts_from_the_film_to_the_electrode": [{"pair": "O–Ti", "per_nm2": 15.1, "shortest_and_mean_A": [2.03, 2.12]}, {"pair": "Sc–Ti", "per_nm2": 24.0, "shortest_and_mean_A": [2.94, 3.4]}], "the_film_is_reconstructed_here": "Its atoms under the outermost cations lie up to 2.4 Å from the bulk's sites.", "Bader_charge_of_the_electrode's_nearer_half_e_per_nm2": 2.84, "outermost_non-metals'_mean_Bader_charges_e": {"O": -1.43}, "search": "PET-MAD relaxed 192 structures, and DFT tried 4. In J/m² over the chosen one they had 0.00, 0.09, 0.26, 0.20 in r²SCAN+rVV10, roughly, and 0.00, 0.08, 0.19, 0.23 on PET-MAD."}}, "r²SCAN+rVV10_structure": {"formula": "O93Sc6Hf21Zr21Ti40N30", "cell_A": [[5.245, 0.0, 0.0], [0.005, 15.105, 0.0], [0.81, -4.5, 29.942]], "only_these_atoms_are_printed": "those from 0.7 Å inside the outermost cations' planes to 3.7 Å outside", "atoms_x_y_z_A": "Ti 3.65 0.05 -2.74; Ti 1.00 1.55 -2.72; Ti 1.01 13.63 -2.68; Ti 3.57 3.06 -2.68; Ti 1.03 7.60 -2.66; Ti 3.67 6.02 -2.65; Ti 0.95 4.59 -2.62; Ti 3.50 12.11 -2.60; Ti 3.63 9.06 -2.59; Ti 0.98 10.62 -2.57; O 1.89 0.04 -1.56; O 4.47 1.55 -1.46; O 4.37 13.80 -1.32; O 1.79 3.14 -1.30; O 1.80 12.12 -1.28; O 4.44 4.39 -1.28; Zr 2.66 5.02 -0.13; Zr 2.64 10.13 -0.03; Hf 0.08 12.48 -0.02; Hf 0.12 2.78 -0.02; Hf 0.01 7.73 0.02; Zr 2.98 15.06 0.18; O 1.79 9.10 16.73; Sc 0.08 10.02 17.32; Sc 2.65 12.58 17.36; Sc 2.74 7.46 17.37; Sc 5.22 0.07 17.40; Sc 2.26 2.44 17.43; Sc 0.07 5.36 17.45; O 1.00 1.58 18.91; O 3.68 6.09 18.92; O 3.52 3.11 18.98; O 0.93 4.55 19.10; Ti 1.77 0.08 20.16; Ti 1.78 9.12 20.17; Ti 4.43 7.58 20.17; Ti 4.47 1.60 20.17; Ti 1.89 6.07 20.18; Ti 4.39 13.66 20.20; Ti 4.41 10.62 20.22; Ti 4.38 4.56 20.22; Ti 1.78 12.15 20.24; Ti 1.80 3.12 20.25"}}, "notes_on_the_results": {"doubts": ["With the film polarised upwards, in PBEsol and LDA a band edge at a face is within 0.3 eV of the Fermi level or past it, which may pin those methods there.", "With the film polarised upwards, the top face's electron barrier hardly rises from PBEsol to r²SCAN+rVV10, though the gap does, so electrons in the film probably pin it, and its value with HSE06's edges may be too high."]}, "run_times": ["r²SCAN+rVV10 relaxation of the film's bulk crystal in VASP (12 atoms): 974 s on 32 vCPUs (AMD EPYC).", "r²SCAN+rVV10, PBEsol, LDA, RPBE, TASK band edges of the film's bulk crystal in VASP (12 atoms): 110 s on 32 vCPUs (AMD EPYC).", "HSE06 band edges of the film's bulk crystal in VASP (12 atoms): 2,856 s on 32 vCPUs (AMD EPYC).", "r²SCAN+rVV10 Berry phases and PBEsol optical permittivity of the film's bulk crystal in VASP (12 atoms): 1,084 s on 32 vCPUs (AMD EPYC).", "r²SCAN+rVV10 relaxation of an electrode's bulk crystal in VASP (8 atoms): 752 s on 16 vCPUs (AMD EPYC).", "search for an interface's structure with the learned potential PET-MAD, 4 runs (139 to 142 atoms): 617 to 835 s each on 32 vCPUs (AMD EPYC).", "first relaxation of a capacitor with the learned potential PET-MAD, 18 runs (175 to 214 atoms): 15 to 47 s each on 8 vCPUs (AMD EPYC, Intel Xeon).", "r²SCAN+rVV10 relaxation of a capacitor in VASP, with steps from PET-MAD, 20 runs (175 to 214 atoms): 3,230 to 9,263 s each on 32 vCPUs (AMD EPYC, Intel Xeon).", "r²SCAN+rVV10 single point of a capacitor in VASP, with Bader charges by critic2, 3 runs (211 to 214 atoms): 2,366 to 3,010 s each on 32 vCPUs (AMD EPYC, Intel Xeon).", "PBEsol, LDA, RPBE single points of a capacitor in VASP, 3 runs (211 to 214 atoms): 2,147 to 3,356 s each on 32 vCPUs (AMD EPYC, Intel Xeon).", "PBEsol single point of a capacitor in VASP, 3 runs (211 to 214 atoms): 2,495 to 3,536 s each on 32 vCPUs (AMD EPYC, Intel Xeon).", "r²SCAN+rVV10 single point of a capacitor with spin in VASP, 3 runs (211 to 214 atoms): 3,393 to 5,934 s each on 32 vCPUs (AMD EPYC).", "TASK single point of a capacitor in VASP, 3 runs (211 to 214 atoms): 1,815 to 2,216 s each on 32 vCPUs (AMD EPYC).", "r²SCAN+rVV10 band edges and Berry phase of a crystal that repeats the film's middle in VASP, 3 runs (12 atoms): 80 to 136 s each on 32 vCPUs (AMD EPYC)."]}